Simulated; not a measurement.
{"formula": "Sr3Ca5Mn8O21", "space_group": "P1", "property": "electric field gradients and quadrupole couplings", "method": {"name": "r²SCAN+U (U = 1.7 eV on Mn)", "program": "dft", "known_error": "In our tests on 74 crystals, none a known magnet or with a U, 83 quadrupole couplings lay typically 10% from the measured ones, but small ones can be far off, and in four salts with nearly degenerate d orbitals Fe's Mössbauer splittings were mostly 1.6 to 3 times too large."}, "notes": ["The gradients are for atoms at rest. Vzz is the tensor's principal value of largest size. A coupling is the size of eQVzz/h, for the isotope's tabulated quadrupole moment Q (Stone, IAEA, INDC(NDS)-0833, 2021). A site's number counts its element's sites in the structure's order.", "The gradients are those of the magnetic state, whose order, uneven filling of the orbitals or slight distortion can give a site a gradient or an asymmetry that the structure's symmetry forbids. Where it makes a site's atoms differ, the largest is given. An NQR line leaves out the hyperfine field of that order, which would split it.", "The remaining notes are on the crystal's structure and ground state.", "r²SCAN+U can choose the wrong magnetic order, or give one to a crystal that really has none."], "caution": "Some of these results are doubtful; see the notes after them.", "structure": {"cell": {"a": 7.583, "b": 7.567, "c": 7.777, "alpha": 89.74, "beta": 87.43, "gamma": 90.68}, "sites": [["Sr", "1a", 0, 0, 0], ["Sr", "1a", 0.0157, 0.0058, 0.5099], ["Sr", "1a", 0.5213, 0.9898, 0.5066], ["Ca", "1a", 0.0156, 0.5218, 0.0108], ["Ca", "1a", 0.0124, 0.5066, 0.506], ["Ca", "1a", 0.5186, -0.0349, 0.0179], ["Ca", "1a", 0.5279, 0.4971, -0.0019], ["Ca", "1a", 0.5347, 0.5085, 0.4883], ["Mn", "1a", 0.2586, 0.7442, 0.764], ["Mn", "1a", 0.2683, 0.2577, 0.2692], ["Mn", "1a", 0.2753, 0.7433, 0.2578], ["Mn", "1a", 0.2899, 0.251, 0.7512], ["Mn", "1a", 0.7456, 0.2515, 0.7624], ["Mn", "1a", 0.759, 0.7476, 0.2519], ["Mn", "1a", 0.7637, 0.7463, 0.7544], ["Mn", "1a", 0.7761, 0.2574, 0.2501], ["O", "1a", 0.0109, 0.7051, 0.7459], ["O", "1a", 0.0242, 0.2098, 0.2451], ["O", "1a", 0.2276, 0.2893, 0.5277], ["O", "1a", 0.2722, 0.4857, 0.8214], ["O", "1a", 0.2145, 0.5037, 0.2339], ["O", "1a", 0.231, 0.7741, 0.0221], ["O", "1a", 0.268, 0.722, 0.5039], ["O", "1a", 0.2251, 0.0089, 0.7466], ["O", "1a", 0.2988, 0.0008, 0.2699], ["O", "1a", 0.4939, 0.217, 0.865], ["O", "1a", 0.5086, 0.7757, 0.7745], ["O", "1a", 0.5162, 0.7042, 0.2422], ["O", "1a", 0.5206, 0.3027, 0.2537], ["O", "1a", 0.7917, 0.0012, 0.7682], ["O", "1a", 0.7397, -0.0002, 0.2307], ["O", "1a", 0.7581, 0.2406, 0.5117], ["O", "1a", 0.7707, 0.7643, 0.4964], ["O", "1a", 0.7797, 0.7297, 0.0077], ["O", "1a", 0.7172, 0.4995, 0.7312], ["O", "1a", 0.8173, 0.2871, -0.0082], ["O", "1a", 0.8246, 0.5092, 0.2749]], "relaxed_in": "r²SCAN+U (U = 1.7 eV on Mn)", "starting_structure": "a calculated one from the Materials Project"}, "values": {"sites": {"Sr1": {"Vzz_1e21_V_per_m2": 9.54, "asymmetry": 0.75, "isotope": "87Sr", "quadrupole_coupling_size_MHz": 70.4, "highest_NQR_line_MHz": 11.2}, "Sr2": {"Vzz_1e21_V_per_m2": 8.26, "asymmetry": 0.24, "isotope": "87Sr", "quadrupole_coupling_size_MHz": 60.9, "highest_NQR_line_MHz": 10.1}, "Sr3": {"Vzz_1e21_V_per_m2": 7.18, "asymmetry": 0.14, "isotope": "87Sr", "quadrupole_coupling_size_MHz": 52.9, "highest_NQR_line_MHz": 8.81}, "Ca1": {"Vzz_1e21_V_per_m2": -3.33, "asymmetry": 0.91, "isotope": "43Ca", "quadrupole_coupling_size_MHz": 3.28, "highest_NQR_line_MHz": 0.642}, "Ca2": {"Vzz_1e21_V_per_m2": 3.87, "asymmetry": 0.2, "isotope": "43Ca", "quadrupole_coupling_size_MHz": 3.82, "highest_NQR_line_MHz": 0.815}, "Ca3": {"Vzz_1e21_V_per_m2": 2.43, "asymmetry": 0.88, "isotope": "43Ca", "quadrupole_coupling_size_MHz": 2.39, "highest_NQR_line_MHz": 0.47}, "Ca4": {"Vzz_1e21_V_per_m2": -2.43, "asymmetry": 0.88, "isotope": "43Ca", "quadrupole_coupling_size_MHz": 2.4, "highest_NQR_line_MHz": 0.471}, "Ca5": {"Vzz_1e21_V_per_m2": -3.0, "asymmetry": 0.95, "isotope": "43Ca", "quadrupole_coupling_size_MHz": 2.96, "highest_NQR_line_MHz": 0.574}, "Mn1": {"Vzz_1e21_V_per_m2": 2.71, "asymmetry": 0.84, "Vzz_axis": "towards a neighbouring O", "isotope": "55Mn", "quadrupole_coupling_size_MHz": 21.6, "highest_NQR_line_MHz": 5.86}, "Mn2": {"Vzz_1e21_V_per_m2": -1.07, "asymmetry": 0.26, "Vzz_axis": "towards a neighbouring O", "isotope": "55Mn", "quadrupole_coupling_size_MHz": 8.57, "highest_NQR_line_MHz": 2.54}, "Mn3": {"Vzz_1e21_V_per_m2": 4.77, "asymmetry": 0.53, "Vzz_axis": "towards a neighbouring O", "isotope": "55Mn", "quadrupole_coupling_size_MHz": 38.1, "highest_NQR_line_MHz": 10.9}, "Mn4": {"Vzz_1e21_V_per_m2": 8.48, "asymmetry": 0.46, "Vzz_axis": "at 70° to its shortest bond (to O)", "isotope": "55Mn", "quadrupole_coupling_size_MHz": 67.7, "highest_NQR_line_MHz": 19.6}, "Mn5": {"Vzz_1e21_V_per_m2": 2.48, "asymmetry": 0.33, "Vzz_axis": "at 51° to its shortest bond (to O)", "isotope": "55Mn", "quadrupole_coupling_size_MHz": 19.8, "highest_NQR_line_MHz": 5.82}, "Mn6": {"Vzz_1e21_V_per_m2": 5.01, "asymmetry": 0.12, "Vzz_axis": "towards a neighbouring O", "isotope": "55Mn", "quadrupole_coupling_size_MHz": 40.0, "highest_NQR_line_MHz": 12.0}, "Mn7": {"Vzz_1e21_V_per_m2": -2.48, "asymmetry": 0.33, "Vzz_axis": "along a (towards a neighbouring O)", "isotope": "55Mn", "quadrupole_coupling_size_MHz": 19.8, "highest_NQR_line_MHz": 5.8}, "Mn8": {"Vzz_1e21_V_per_m2": -0.7, "asymmetry": 0.4, "Vzz_axis": "at 50° to its shortest bond (to O)", "isotope": "55Mn", "quadrupole_coupling_size_MHz": 5.57, "highest_NQR_line_MHz": 1.62}, "O1": {"Vzz_1e21_V_per_m2": 9.9, "asymmetry": 0.13, "isotope": "17O", "quadrupole_coupling_size_MHz": 6.13, "highest_NQR_line_MHz": 1.83}, "O2": {"Vzz_1e21_V_per_m2": 9.68, "asymmetry": 0.09, "isotope": "17O", "quadrupole_coupling_size_MHz": 5.99, "highest_NQR_line_MHz": 1.79}, "O3": {"Vzz_1e21_V_per_m2": 5.87, "asymmetry": 0.83, "isotope": "17O", "quadrupole_coupling_size_MHz": 3.63, "highest_NQR_line_MHz": 0.988}, "O4": {"Vzz_1e21_V_per_m2": 7.81, "asymmetry": 0.5, "isotope": "17O", "quadrupole_coupling_size_MHz": 4.83, "highest_NQR_line_MHz": 1.39}, "O5": {"Vzz_1e21_V_per_m2": 8.25, "asymmetry": 0.34, "isotope": "17O", "quadrupole_coupling_size_MHz": 5.11, "highest_NQR_line_MHz": 1.5}, "O6": {"Vzz_1e21_V_per_m2": 9.32, "asymmetry": 0.63, "isotope": "17O", "quadrupole_coupling_size_MHz": 5.77, "highest_NQR_line_MHz": 1.62}, "O7": {"Vzz_1e21_V_per_m2": 9.02, "asymmetry": 0.35, "isotope": "17O", "quadrupole_coupling_size_MHz": 5.59, "highest_NQR_line_MHz": 1.64}, "O8": {"Vzz_1e21_V_per_m2": 8.51, "asymmetry": 0.44, "isotope": "17O", "quadrupole_coupling_size_MHz": 5.27, "highest_NQR_line_MHz": 1.53}, "O9": {"Vzz_1e21_V_per_m2": 8.31, "asymmetry": 0.18, "isotope": "17O", "quadrupole_coupling_size_MHz": 5.14, "highest_NQR_line_MHz": 1.53}, "O10": {"Vzz_1e21_V_per_m2": 5.81, "asymmetry": 0.92, "isotope": "17O", "quadrupole_coupling_size_MHz": 3.6, "highest_NQR_line_MHz": 0.964}, "O11": {"Vzz_1e21_V_per_m2": 9.6, "asymmetry": 0.2, "isotope": "17O", "quadrupole_coupling_size_MHz": 5.94, "highest_NQR_line_MHz": 1.77}, "O12": {"Vzz_1e21_V_per_m2": 12.9, "asymmetry": 0.05, "isotope": "17O", "quadrupole_coupling_size_MHz": 7.98, "highest_NQR_line_MHz": 2.39}, "O13": {"Vzz_1e21_V_per_m2": 8.91, "asymmetry": 0.12, "isotope": "17O", "quadrupole_coupling_size_MHz": 5.52, "highest_NQR_line_MHz": 1.65}, "O14": {"Vzz_1e21_V_per_m2": 9.26, "asymmetry": 0.23, "isotope": "17O", "quadrupole_coupling_size_MHz": 5.73, "highest_NQR_line_MHz": 1.7}, "O15": {"Vzz_1e21_V_per_m2": 9.07, "asymmetry": 0.3, "isotope": "17O", "quadrupole_coupling_size_MHz": 5.62, "highest_NQR_line_MHz": 1.66}, "O16": {"Vzz_1e21_V_per_m2": 9.21, "asymmetry": 0.5, "isotope": "17O", "quadrupole_coupling_size_MHz": 5.7, "highest_NQR_line_MHz": 1.64}, "O17": {"Vzz_1e21_V_per_m2": 9.02, "asymmetry": 0.52, "isotope": "17O", "quadrupole_coupling_size_MHz": 5.58, "highest_NQR_line_MHz": 1.6}, "O18": {"Vzz_1e21_V_per_m2": 9.56, "asymmetry": 0.27, "isotope": "17O", "quadrupole_coupling_size_MHz": 5.92, "highest_NQR_line_MHz": 1.75}, "O19": {"Vzz_1e21_V_per_m2": 8.71, "asymmetry": 0.3, "isotope": "17O", "quadrupole_coupling_size_MHz": 5.39, "highest_NQR_line_MHz": 1.59}, "O20": {"Vzz_1e21_V_per_m2": 9.65, "asymmetry": 0.31, "isotope": "17O", "quadrupole_coupling_size_MHz": 5.98, "highest_NQR_line_MHz": 1.76}, "O21": {"Vzz_1e21_V_per_m2": 9.03, "asymmetry": 0.44, "isotope": "17O", "quadrupole_coupling_size_MHz": 5.59, "highest_NQR_line_MHz": 1.62}}}, "ground_state": {"method": "r²SCAN+U", "program": "dft", "energy_above_hull_meV_per_atom": 95, "magnetic_order": "ferromagnetic", "kind_of_order_is_decided_in_this_method": false}, "notes_on_the_results": {"notes": ["At Mn1, a coarser mesh of k-points changes the gradient by 13%.", "At Mn7, a coarser mesh of k-points changes the gradient by 8%.", "At Mn8, a coarser mesh of k-points changes the gradient by 22%.", "By Löwdin's projections, Mn3's d orbitals hold 5.08 electrons, and dxy + dx²−y² − (dxz + dyz)/2 − dz² is −0.13, with z along the axis of Vzz; Mn4's d orbitals hold 5.14 electrons, and dxy + dx²−y² − (dxz + dyz)/2 − dz² is −0.25, with z along the axis of Vzz; Mn6's d orbitals hold 5.11 electrons, and dxy + dx²−y² − (dxz + dyz)/2 − dz² is −0.14, with z along the axis of Vzz. These counts move charge from anions to cations, so they compare only between sites with like neighbours, and to about 0.03 electron. A positive imbalance makes Vzz more positive, but uneven p orbitals, which aren't counted, often outweigh it.", "At Sr1, Sr2, Sr3, Ca1, Ca2, Ca3, Ca4, Ca5, O1, O2, O3, O4, O5, O6, O7, O8, O9, O10, O11, O12, O13, O14, O15, O16, O17, O18, O19, O20 and O21, a coarser mesh of k-points may change the gradient by up to a quarter, or by 0.04 × 10²¹ V/m² where it is small.", "Where the asymmetry is near 1, Vzz's sign and axis say little.", "The remaining notes are on the crystal's structure and ground state.", "The crystal's relaxation moved far from the starting structure.", "The magnetic order is undecided, since the lowest states are too close to rank with confidence.", "The electrons with a U may settle in several states, and this is the lowest that a search found in this cell.", "The crystal comes out as a metal with its U, which suits insulators: a U favours moments, and an order of charges or orbitals that would open a gap can be missed."]}, "run_times": {"this_property": ["r²SCAN+U single point with electric field gradients, 2 runs (37 atoms, spin-polarised): 7.7 min (240 k-points) and 8.4 min (128 k-points) on 16 vCPUs.", "r²SCAN+U single point (37 atoms, 200 k-points, spin-polarised): 6.0 min on 16 vCPUs (AMD EPYC).", "Together these used 5.9 vCPU-hours."]}}